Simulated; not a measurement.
{"formula": "Al2BiAs", "space_group": "I-42d", "property": "Raman spectrum", "method": {"name": "harmonic modes at Γ, from force constants by displacements in r²SCAN+rVV10, and Born charges and Raman tensors by perturbation theory in r²SCAN, with Placzek's formula for a powder's areas at 532 nm and 300 K, off resonance", "program": "The DFT code, with our own scripts for the modes, their symmetries and their areas", "known_error": "In our tests on 40 insulators, half of 110 measured Raman lines were met within 1.4%, and nine in ten within 7%; the line of largest area was the one that is measured strongest in 8 of 10 crystals (whose spectra we took from memory), and no efficiency was set against a measured one."}, "notes": ["Strongest means of largest area. Widths aren't calculated, and a narrow line may stand taller.", "Only a few kinds of bond are examined in naming a mode's motion, so it may also stretch others.", "Polar modes are given at their transverse frequencies, with only the Raman area that is scattered within about 15 cm⁻¹ of those. Their longitudinal and oblique waves scatter at other frequencies, and are left out of the lines, the total and the shares.", "The vibrations are calculated without spin–orbit coupling, which can shift them with such heavy atoms.", "The remaining notes are on the crystal's structure and ground state.", "Without spin–orbit coupling, the gap in r²SCAN+rVV10 of a compound of Pb, Bi or Po can be far wider than the real one, as it is in PbTe and Bi₂Te₃.", "With spin–orbit coupling a gap in r²SCAN+rVV10 is usually too narrow, so it needn't be nearer the real one than the gap without."], "caution": "Some of these results are doubtful; see the notes after them.", "values": {"lines_allowed_by_symmetry": 13, "strongest_line_cm-1": 303, "strongest_line_percent_of_area": 42, "strongest_line_efficiency_1e-9_per_cm_per_sr": 5500, "total_efficiency_1e-9_per_cm_per_sr": 13000, "lines": [{"frequency_cm-1": 60, "symmetry": "E", "area_percent_of_strongest": 5, "kinetic_energy_and_motion": "Bi 81%"}, {"frequency_cm-1": 80, "symmetry": "B1", "area_percent_of_strongest": 8, "kinetic_energy_and_motion": "Bi 87%"}, {"frequency_cm-1": 95, "symmetry": "B2", "area_percent_of_strongest": "<1", "kinetic_energy_and_motion": "As 52%, Bi 30%, Al 18%"}, {"frequency_cm-1": 100, "symmetry": "E", "area_percent_of_strongest": 19, "kinetic_energy_and_motion": "As 57%, Al 25%, Bi 18%"}, {"frequency_cm-1": 153, "symmetry": "E", "area_percent_of_strongest": 5, "kinetic_energy_and_motion": "As 70%, Bi 22%"}, {"frequency_cm-1": 180, "symmetry": "B1", "area_percent_of_strongest": "<1", "kinetic_energy_and_motion": "As 80%"}, {"frequency_cm-1": 271, "symmetry": "E", "area_percent_of_strongest": 22, "kinetic_energy_and_motion": "Al 87%"}, {"frequency_cm-1": 291, "symmetry": "B2", "area_percent_of_strongest": 23, "kinetic_energy_and_motion": "Al 92%"}, {"frequency_cm-1": 303, "symmetry": "A1", "area_percent_of_strongest": 100, "kinetic_energy_and_motion": "Al 100%"}, {"frequency_cm-1": 307, "symmetry": "E", "area_percent_of_strongest": 24, "kinetic_energy_and_motion": "Al 78%, As 18%; stretches Al–As"}, {"frequency_cm-1": 308, "symmetry": "B1", "area_percent_of_strongest": 5, "kinetic_energy_and_motion": "Al 82%; stretches Al–As"}, {"frequency_cm-1": 336, "symmetry": "E", "area_percent_of_strongest": 16, "kinetic_energy_and_motion": "Al 74%, As 25%; stretches Al–As"}, {"frequency_cm-1": 342, "symmetry": "B2", "area_percent_of_strongest": 8, "kinetic_energy_and_motion": "Al 74%, As 26%; stretches Al–As"}], "optical_modes_by_where_symmetry_allows_them": {"Raman": "A1 + 3B1", "Raman and infrared": "3B2 + 6E", "neither Raman nor infrared": "2A2"}, "mean_electronic_permittivity": 11.08}, "structure": {"cell": {"a": 6.004, "c": 11.914}, "sites": [["Al", "8d", 0.2852, 0.25, 0.125], ["Bi", "4a", 0, 0, 0], ["As", "4b", 0, 0, 0.5]], "relaxed_in": "r²SCAN+rVV10", "starting_structure": "a calculated one from the Alexandria database"}, "ground_state": {"method": "r²SCAN+rVV10", "program": "dft", "energy_above_hull_meV_per_atom": 44, "magnetic_order": "none"}, "notes_on_the_results": {"notes": ["In the vibration at 303 cm⁻¹, with the largest move of an atom taken as 0.1 Å, the first-order changes of length include +0.05 Å for Al–As (2.48 Å long) and −0.06 Å for Al–Bi (2.72 Å long).", "With a least direct gap of only 1.21 eV in r²SCAN+rVV10, the Raman strengths are rough, and in our test a gap of 1.2 eV gave ZnO the wrong strongest line. They grow fast as a gap narrows, so any error in the gap shows in them, and a laser of 2.33 eV that is near the real gap, or above it, gives other strengths, by resonance.", "A separate calculation of its harmonic spectrum, by frozen waves, found no imaginary mode at its own wavevectors."]}, "run_times": {"this_property": ["r²SCAN+rVV10 finite-difference Γ-point phonons with their ground state (8 atoms, 5×5×5 k-mesh): 42 s on 16 vCPUs (AMD EPYC).", "r²SCAN DFPT permittivity and Born charges with their ground state (8 atoms, 5×5×5 k-mesh, 9×9×9 k-mesh for the density and further k-points of its own for the field's response): 74 s on 16 vCPUs (AMD EPYC).", "r²SCAN DFPT Raman tensors and χ⁽²⁾ with their ground state (8 atoms, 4×4×4 k-mesh, 8×8×8 k-mesh for the density and further k-points of its own for the field's response): 12 min on 16 vCPUs (AMD EPYC).", "Together these used 3.8 vCPU-hours."]}}